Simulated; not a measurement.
{"formula": "Na2Ag2CaBr6", "space_group": "C2/m", "property": "Bader charges", "method": {"name": "r²SCAN+rVV10, with Bader's analysis of the density", "program": "our DFT code", "known_error": "In our tests on over 100 crystals, our DFT code's and VASP's mean charges of an element differed by 0.01 e in the median, and by about 0.3 e at most, in perchlorates, where our DFT code's match a calculation with all the electrons."}, "notes": ["A Bader charge is not an oxidation state: in a salt it's usually smaller, and in an alloy it also counts how the atoms share the space.", "Our own script averages the atoms' charges, and gives any maximum of the density on a bond between two like atoms of a non-metal or metalloid to those atoms.", "The remaining notes are on the crystal's structure and ground state.", "r²SCAN+rVV10 puts Cu's and Ag's filled d levels too high, so such a compound's gap is typically 1 to 2 eV too narrow, and can close."], "caution": "The crystal's structure or ground state is in some doubt; see the notes after the results.", "values": {"mean_charges_e": {"Na": 0.87, "Ag": 0.54, "Ca": 1.56, "Br": -0.73}, "mean_basin_volumes_Å3": {"Na": 9.3, "Ag": 20.2, "Ca": 13.6, "Br": 36.8}}, "structure": {"cell": {"a": 7.239, "b": 12.485, "c": 6.941, "beta": 109.95}, "sites": [["Na", "4g", 0, 0.3343, 0], ["Ag", "4h", 0, 0.1671, 0.5], ["Ca", "2a", 0, 0, 0], ["Br", "4i", 0.2441, 0, 0.7498], ["Br", "8j", 0.2433, 0.1668, 0.2535]], "relaxed_in": "r²SCAN+rVV10", "starting_structure": "a calculated one from the Alexandria database"}, "ground_state": {"method": "r²SCAN+rVV10", "program": "our DFT code", "energy_above_hull_meV_per_atom": 23, "magnetic_order": "none"}, "notes_on_the_results": {"notes": ["The remaining notes are on the crystal's structure and ground state.", "The crystal's relaxation moved far from the starting structure."]}, "run_times": {"this_property": ["Our DFT code, r²SCAN+rVV10 single point with Bader charges (11 atoms, 150 k-points): 17 s on 16 vCPUs (Intel Xeon)."]}}